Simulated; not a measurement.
{"formula": "MnPt", "space_group": "P4/mmm", "property": "dilute substitutional solute", "of": {"solute": "Ru"}, "method": {"name": "r²SCAN supercell, relaxed in a fixed cell and corrected for its strain", "program": "dft", "known_error": "In pure non-magnetic metals, plain r²SCAN missed 22 measured heats of solution by 0.13 eV on average and up to 0.5, 32 changes of volume by 0.6 Å³ and up to 3.8, with transition metals' the worst, and 18 bindings with a vacancy by 0.07 eV and up to 0.2, and all three heats at saturation were 0.3 to 0.7 eV too high; no compound was checked; no magnet was checked in this functional."}, "notes": ["Those differ slightly, which adds to the error of any difference between the runs, and can by itself fail a check.", "One atom of Ru took the place of one of Pt or Mn in an antiferromagnetic supercell of 48 atoms that repeats every 9.3 Å, and the atoms were relaxed in the fixed cell. Each of two unlike sites was calculated.", "No site between the atoms was calculated. Each relaxation kept its starting symmetry, so a lower form with less would have been missed. Zero-point motion and the entropy of vibrations are left out.", "The values leave out spin–orbit coupling.", "The remaining notes are on the crystal's structure and ground state.", "r²SCAN can give a metal moments that are too large, or that the real one lacks, and can choose the wrong order.", "r²SCAN's large moments on Mn made several metals' volumes over 5% too large in our tests."], "values": {"replaces": "Pt", "heat_of_solution_from_its_element_eV": -0.04, "chemical_potential_of_the_replaced_atom_for_that_heat_from_its_element_eV": -1.32, "heat_of_solution_at_saturation_eV": 0.01, "change_of_volume_Å3_per_solute_atom": -2.5}, "structure": {"cell": {"a": 2.834, "c": 3.659}, "sites": [["Mn", "1a", 0, 0, 0], ["Pt", "1d", 0.5, 0.5, 0.5]], "relaxed_in": "r²SCAN", "starting_structure": "a measured one from the Crystallography Open Database"}, "ground_state": {"method": "r²SCAN", "program": "dft", "energy_above_hull_meV_per_atom": 0, "magnetic_order": "antiferromagnetic"}, "notes_on_the_results": {"notes": ["Its heat of solution on Pt is −0.04 eV, counted from hcp Ru (space group P6_3/mmc), so dissolving it gives off heat. That is for the growth of the host that favours the solute most, with a chemical potential, counted from the element at 0 K, of −1.32 eV for Pt, in equilibrium with solid Mn₃Pt (structure by analogy). It would be 0.93 eV on Mn, in the growth that favours each. At saturation the heat on Pt is 0.01 eV, with chemical potentials, counted from the elements at 0 K, of −0.04 eV for Ru and −1.32 eV for Pt, in equilibrium with solid MnRu (structure by analogy). With little or no cost even then, it may dissolve far beyond the dilute limit, or form a compound that isn't listed.", "Relaxing moves the nearest atoms: 8 Mn by 0.04 Å inwards on average; 4 Pt by under 0.01 Å on average. By the cell's stress and the host's bulk modulus, each atom of Ru would shrink the crystal by 2.5 Å³, or 17% of a mean atom's volume. The Ru has next to no moment."]}, "run_times": {"this_property": ["Choice of a supercell: 3 s on 16 vCPUs (Intel Xeon).", "r²SCAN single point, 3 runs (4 atoms, 2,592 k-points, spin-polarised): 36 to 39 s each on 4 vCPUs (AMD EPYC), summing to 1.9 min.", "r²SCAN single point, 5 runs (48 atoms, spin-polarised): from 64 s (3×3×3 k-mesh) to 6.1 min (216 k-points) on 16 vCPUs (AMD EPYC), summing to 15 min.", "r²SCAN relaxation in a fixed cell, 4 runs (48 atoms, 3×3×3 k-mesh, spin-polarised): from 70 s (3 steps) to 81 s (4 steps) on 16 vCPUs (AMD EPYC), summing to 5.1 min.", "r²SCAN single point (48 atoms, 3×3×3 k-mesh, spin-polarised): 2.7 min on 16 vCPUs (AMD EPYC).", "Together these used 6.2 vCPU-hours.", "Its runs, timed or not, include those on the perfect crystal, but not any shared ones behind its elements' energies and its competing phases."]}}